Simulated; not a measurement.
{"formula": "ZnInVF6", "space_group": "C2", "property": "surface energy and band edges", "of": {"face": "(1 0 -1)", "termination": "F (out of ZnInVF4), with F at 1.70 Å, ZnInVF3 (out of ZnInVF4) at 1.96 Å and F at 2.21 Å beneath it as cut"}, "method": {"name": "r²SCAN+U (U = 1 eV on V) on a slab", "program": "dft"}, "notes": ["The cut isn't flat, but goes round some atoms.", "The cut breaks 8.2 In–F (2.69 to 2.82 Å) and 5.5 Zn–F (2.02 to 2.06 Å) bonds per nm², for the two new faces together.", "In the slab, the orbitals that have a U started from the crystal's own filling. The free atoms were slightly shaken. The outer ions' other fillings weren't searched, and one may lie lower.", "The slab is bare and stoichiometric. A learned potential (PET-OMat) chose its cut and starting positions, from which r²SCAN+U relaxed it.", "The remaining notes are on the crystal's structure and ground state.", "In our tests on five chlorides and bromides, the gap in r²SCAN with a U was up to 1.5 eV too narrow. We have tested no fluoride, whose gap may be several eV too narrow.", "r²SCAN+U can choose the wrong magnetic order, or give one to a crystal that really has none.", "With a U, an order of the d orbitals can distort a crystal far more than it really does."], "caution": "Some of these results are doubtful; see the notes after them.", "structure": {"cell": {"a": 5.393, "b": 9.181, "c": 5.9, "beta": 90.64}, "sites": [["Zn", "2a", 0, 0, 0], ["In", "2b", 0, 0.6768, 0.5], ["V", "2a", 0, 0.3373, 0], ["F", "4c", 0.1194, 0.1741, 0.1834], ["F", "4c", 0.182, 0.4732, 0.1853], ["F", "4c", 0.1958, 0.8531, 0.184]], "relaxed_in": "r²SCAN+U (U = 1 eV on V)", "starting_structure": "a calculated one from the Alexandria database", "slab": {"atoms": 54, "thickness_A": 12.0, "surface_cell": {"a": 7.95, "b": 9.18, "gamma": 90.0}}}, "values": {"surface_energy_J_per_m2": null, "ionisation_energy_eV": null, "electron_affinity_eV": null}, "ground_state": {"method": "r²SCAN+U", "program": "dft", "energy_above_hull_meV_per_atom": 49, "magnetic_order": "ferromagnetic", "kind_of_order_is_decided_in_this_method": false}, "notes_on_the_results": {"notes": ["The slab, or the cell that it's set against, may not have kept the crystal's state of spins and orbitals. More than 3.5 Å below the face, neighbouring atoms move 0.6 Å against each other as the slab relaxes, so it may no longer be a piece of this crystal. So its figures are unreliable, and none is given as a value.", "The remaining notes are on the crystal's structure and ground state.", "The crystal's relaxation began in space group P312 with 9 atoms in the primitive cell, and didn't keep that symmetry.", "The magnetic order is undecided, since the lowest states are too close to rank with confidence.", "The gap depends on the order: in r²SCAN+U and on the same k-points, another state, with opposed spins and no net moment, has a gap that is 0.13 eV wider."], "on_the_method": {"known_error": "None applies, since it gives no value."}}, "run_times": {"this_property": ["The learned potential PET-OMat, first guess at the structure, which DFT may not use (9 atoms): 13 s on 4 vCPUs (AMD EPYC).", "The learned potential PET-OMat, screening and relaxations of candidate slabs, 4 runs (at most 96 atoms): from 62 s (1 face) to 5.6 min (14 faces) on 16 vCPUs, summing to 10 min.", "r²SCAN+U relaxation in a fixed cell, 11 runs (spin-polarised): from 19 s (9 atoms, 108 k-points, 6 steps) to 6.5 min (54 atoms, 6 k-points, cell with vacuum, 22 steps) on 16 vCPUs (AMD EPYC), summing to 26 min.", "r²SCAN+U single point, 18 runs (spin-polarised): from 16 s (18 atoms, 60 k-points) to 14 min (72 atoms, 55 k-points, cell with vacuum) on 16 vCPUs, summing to 40 min.", "r²SCAN+U single point, 3 runs (9 atoms, spin-polarised): from 16 s to 25 s (both of those: 108 k-points) on 4 vCPUs (AMD EPYC), summing to 60 s.", "r²SCAN+U single point (144 atoms, 30 k-points, spin-polarised, cell with vacuum): 23 min on 32 vCPUs (AMD EPYC).", "r²SCAN+U single point with band energies, 3 runs (spin-polarised, cell with vacuum): from 2.1 min (54 atoms, 12 k-points, bands at 22 k-points) to 3.5 min (81 atoms, 9 k-points, bands at 17 k-points) on 16 vCPUs (AMD EPYC), summing to 7.9 min.", "r²SCAN+U single point with band energies (9 atoms, 48 k-points, bands at 1 k-point, spin-polarised): 8 s on 4 vCPUs (AMD EPYC).", "HSE06 single point with band energies (9 atoms, 48 k-points, bands at 3 k-points, spin-polarised): 42 s on 16 vCPUs (AMD EPYC).", "HSE06 single point, 3 runs (spin-polarised, cell with vacuum): from 70 min (36 atoms, 6 k-points) to 2.3 h (54 atoms, 4 k-points) on 16 vCPUs (AMD EPYC), summing to 4.8 h.", "Together these used 112 vCPU-hours.", "These runs were for 7 cuts of its faces together."]}}